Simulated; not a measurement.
{"formula": "KH2PO3S", "space_group": "Cm", "property": "shifts of the vibrations at Γ with pressure", "method": {"name": "harmonic modes at Γ, from force constants by perturbation theory in r²SCAN, in cells with 2% less and more volume, with the shape and atoms relaxed", "program": "The DFT code, with our own scripts for the modes and their slopes", "known_error": "In our tests on 14 insulators without moments, half of 62 measured slopes, all under 10 cm⁻¹ per GPa, were met within 0.4, and nine in ten within 1.1."}, "notes": ["A Grüneisen parameter is −d ln ν/d ln V, and a slope is that times the frequency over the bulk modulus, both at zero pressure and 0 K.", "In our tests, two codes' Grüneisen parameters differed by up to 0.15 for lines above 170 cm⁻¹, and mostly by up to 0.4 for those from 90 to 150, and none under 90 was compared. For a line near 90 cm⁻¹ that pressure softens fast, they were −5.9 and −4.4.", "Polar modes are taken at their transverse frequencies.", "The cell's angles change too, so the axes' changes needn't add up to the volume's.", "The remaining notes are on the crystal's structure and ground state.", "The gap in r²SCAN is typically 20 to 30% too narrow, by our tests."], "values": {"highest_mode_slope_cm-1_per_GPa": -73.0, "highest_mode_gruneisen_parameter": -0.67, "least_gruneisen_parameter_of_modes_from_50_cm-1": -0.89, "modes": [{"frequency_cm-1": 88, "symmetry": "A′", "allowed_in": "Raman and infrared", "gruneisen_parameter": 3.6, "slope_cm-1_per_GPa": 12.6, "kinetic_energy_and_motion": "K 71%"}, {"frequency_cm-1": 102, "symmetry": "A″", "allowed_in": "Raman and infrared", "gruneisen_parameter": 2.0, "slope_cm-1_per_GPa": 8.3, "kinetic_energy_and_motion": "K 63%, O 24%"}, {"frequency_cm-1": 138, "symmetry": "A′", "allowed_in": "Raman and infrared", "gruneisen_parameter": 1.2, "slope_cm-1_per_GPa": 6.8, "kinetic_energy_and_motion": "S 67%, K 20%; turns H₂PO₃S groups"}, {"frequency_cm-1": 147, "symmetry": "A″", "allowed_in": "Raman and infrared", "gruneisen_parameter": 1.2, "slope_cm-1_per_GPa": 7.0, "kinetic_energy_and_motion": "S 65%, O 22%; turns H₂PO₃S groups"}, {"frequency_cm-1": 151, "symmetry": "A′", "allowed_in": "Raman and infrared", "gruneisen_parameter": 3.0, "slope_cm-1_per_GPa": 18.1, "kinetic_energy_and_motion": "K 58%, O 28%"}, {"frequency_cm-1": 165, "symmetry": "A″", "allowed_in": "Raman and infrared", "gruneisen_parameter": 2.1, "slope_cm-1_per_GPa": 13.8, "kinetic_energy_and_motion": "O 100%; turns H₂PO₃S groups"}, {"frequency_cm-1": 350, "symmetry": "A′", "allowed_in": "Raman and infrared", "gruneisen_parameter": 0.77, "slope_cm-1_per_GPa": 10.9, "kinetic_energy_and_motion": "O 95%; bends H₂PO₃S groups"}, {"frequency_cm-1": 353, "symmetry": "A″", "allowed_in": "Raman and infrared", "gruneisen_parameter": 0.58, "slope_cm-1_per_GPa": 8.3, "kinetic_energy_and_motion": "O 76%; bends H₂PO₃S groups"}, {"frequency_cm-1": 418, "symmetry": "A′", "allowed_in": "Raman and infrared", "gruneisen_parameter": 0.19, "slope_cm-1_per_GPa": 3.2, "kinetic_energy_and_motion": "O 67%, P 24%; bends H₂PO₃S groups"}, {"frequency_cm-1": 447, "symmetry": "A′", "allowed_in": "Raman and infrared", "gruneisen_parameter": 0.28, "slope_cm-1_per_GPa": 5.0, "kinetic_energy_and_motion": "O 52%, S 40%; bends H₂PO₃S groups"}, {"frequency_cm-1": 461, "symmetry": "A″", "allowed_in": "Raman and infrared", "gruneisen_parameter": 0.18, "slope_cm-1_per_GPa": 3.3, "kinetic_energy_and_motion": "O 71%, P 24%; bends H₂PO₃S groups"}, {"frequency_cm-1": 640, "symmetry": "A′", "allowed_in": "Raman and infrared", "gruneisen_parameter": 0.16, "slope_cm-1_per_GPa": 4.2, "kinetic_energy_and_motion": "P 47%, S 28%, O 22%; stretches P–S"}, {"frequency_cm-1": 902, "symmetry": "A″", "allowed_in": "Raman and infrared", "gruneisen_parameter": 0.54, "slope_cm-1_per_GPa": 19.5, "kinetic_energy_and_motion": "H 58%, O 30%; bends H₂PO₃S groups"}, {"frequency_cm-1": 908, "symmetry": "A′", "allowed_in": "Raman and infrared", "gruneisen_parameter": 0.27, "slope_cm-1_per_GPa": 10.0, "kinetic_energy_and_motion": "O 70%, P 27%; stretches P–O symmetrically"}, {"frequency_cm-1": 941, "symmetry": "A″", "allowed_in": "Raman and infrared", "gruneisen_parameter": 0.45, "slope_cm-1_per_GPa": 17.1, "kinetic_energy_and_motion": "H 40%, O 37%, P 23%; stretches P–O antisymmetrically"}, {"frequency_cm-1": 953, "symmetry": "A′", "allowed_in": "Raman and infrared", "gruneisen_parameter": 0.09, "slope_cm-1_per_GPa": 3.5, "kinetic_energy_and_motion": "H 38%, O 33%, P 28%; stretches P–O"}, {"frequency_cm-1": 1012, "symmetry": "A′", "allowed_in": "Raman and infrared", "gruneisen_parameter": 0.36, "slope_cm-1_per_GPa": 14.8, "kinetic_energy_and_motion": "H 61%, O 31%; bends H₂PO₃S groups"}, {"frequency_cm-1": 1202, "symmetry": "A″", "allowed_in": "Raman and infrared", "gruneisen_parameter": 0.29, "slope_cm-1_per_GPa": 13.9, "kinetic_energy_and_motion": "H 94%; bends H₂PO₃S groups"}, {"frequency_cm-1": 1275, "symmetry": "A′", "allowed_in": "Raman and infrared", "gruneisen_parameter": 0.35, "slope_cm-1_per_GPa": 18.1, "kinetic_energy_and_motion": "H 91%; bends H₂PO₃S groups"}, {"frequency_cm-1": 2589, "symmetry": "A″", "allowed_in": "Raman and infrared", "gruneisen_parameter": -0.89, "slope_cm-1_per_GPa": -93.0, "kinetic_energy_and_motion": "H 93%; stretches O–H"}, {"frequency_cm-1": 2735, "symmetry": "A′", "allowed_in": "Raman and infrared", "gruneisen_parameter": -0.67, "slope_cm-1_per_GPa": -73.0, "kinetic_energy_and_motion": "H 92%; stretches O–H"}], "bulk_modulus_GPa": 25, "percent_change_of_axes_for_1_percent_of_volume": {"a": 0.38, "b": 0.19, "c": 0.45}}, "structure": {"cell": {"a": 6.51, "b": 6.311, "c": 5.925, "beta": 109.51}, "sites": [["K", "2a", 0, 0, 0], ["H", "4b", 0.1734, 0.1906, 0.5808], ["P", "2a", 0.5003, 0, 0.5001], ["O", "2a", 0.2612, 0, 0.4854], ["O", "4b", 0.1133, 0.305, 0.6627], ["S", "2a", 0.5461, 0, 0.1871]], "relaxed_in": "r²SCAN", "starting_structure": "a measured one from the Crystallography Open Database"}, "ground_state": {"method": "r²SCAN", "program": "dft", "energy_above_hull_meV_per_atom": 0, "magnetic_order": "none"}, "notes_on_the_results": {"notes": ["A separate calculation of its harmonic spectrum, by frozen waves, found no imaginary mode at its own wavevectors."]}, "run_times": {"this_property": ["r²SCAN relaxation in a fixed cell, 9 runs (8 atoms, 360 k-points): from 9 s (3 steps) to 20 s (7 steps) on 16 vCPUs (AMD EPYC), summing to 2.1 min.", "r²SCAN DFPT Γ-point phonons with their ground state, 3 runs (8 atoms, 100 k-points): 7 to 21 s each on 16 vCPUs, summing to 41 s.", "Together these used 45 vCPU-minutes."]}}